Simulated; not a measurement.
{"material": "amorphous SiO₂/largely crystalline HfO₂ with an oxide layer of 75% Ca and 25% In", "family": "dipole layers between amorphous silica and largely crystalline hafnia", "design": {"dopant": "In", "codopant": "Ca", "share": 75}, "added_cations_1e14_per_cm2": {"Ca": 5.44, "In": 1.81}, "method": "Learned potentials made this structure. NEP89 quenched the two films, and PET-MAD relaxed them, and then, with every mass set to 25 u, melted the middle of the stack at 5000 K, held it at 3200 K for 4.5 ps, cooled it to 1400 K in 9 ps and then to 100 K, and relaxed it. r²SCAN at 500 eV (PAW, Γ point, dipole correction) then relaxed it for up to 12 steps, towards 0.12 eV/Å. Atoms tagged 0 stayed where the potentials put them, and those tagged 2 moved as one body. The undoped stacks' and crystalline oxides' values were calculated beforehand in the DFT code, with the same PAW files. A threshold shift is the vacuum step of a blank, which is the same stack with a layer of HfO₂, less this stack's.", "check_against_measurements": "This method missed its check: for six elements, differences between mean shifts were 0.32 V off, where 0.25 was allowed and predicting no change gives 0.44. That supports a large change's direction, and not its size. The other quantities are unchecked. No measured shift was compared for Ca. No measured shift was compared for In.", "limits": "There is no silicon channel, gate metal or fixed charge, and the layer was put at the interface by hand. The potentials have no explicit long-range electrostatics. PET-MAD's energies favour large dipoles more than r²SCAN's do, so it probably exaggerates differences between layers. The slab's free faces can set its gap. The melt's height is fixed by an assumed volume for each oxide, which the added thickness mostly repeats.", "note": "This is one small glass. Its step scatters from glass to glass by 0.6 to 1.2 V, depending on the layer, so only the mean of many is a prediction. A state's shares are as the DFT code divides it among the atoms, and another division would give other shares.", "zero_of_the_shifts": "The blank only adds HfO₂ to HfO₂, which should shift nothing, yet its vacuum step lies 0.26 ± 0.05 V from that of the stack with no layer, for an unknown cause. So the zero of these shifts is unsure by about that much, and those from the blank were mostly more negative than the measured ones.", "threshold_shift_of_all_cells_V": {"mean": -0.703, "standard_error": 0.071, "cells": 127, "mean_from_the_stack_with_no_layer": -0.442}, "r2SCAN": {"vacuum_step_hafnia_less_silica_eV": -1.632, "slab_gap_eV": 3.663, "highest_filled_state_shares": {"Si": 0.0, "O": 0.96, "Hf": 0.02, "Ca": 0.02, "In": 0.01}, "lowest_empty_state_shares": {"Si": 0.03, "O": 0.55, "Hf": 0.1, "Ca": 0.05, "In": 0.27}, "threshold_shift_V": 0.006, "largest_force_left_eV_per_angstrom": 0.188, "dopants": {"Ca": {"effective_coordination_number": 4.49, "oxygen_bond_angstrom": 2.332, "share_of_its_oxygens_on_Si": 0.79, "share_of_its_oxygens_on_Hf": 0.32}, "In": {"effective_coordination_number": 4.8, "oxygen_bond_angstrom": 2.119, "share_of_its_oxygens_on_Si": 0.44, "share_of_its_oxygens_on_Hf": 0.44}}, "Si_O_Si_bridges": 39, "oxygens_on_one_Si": 18, "O_O_bonds": 0}, "structure_from_the_learned_potentials": {"cell_angstrom": [10.5, 10.5, 29.0], "elements": "Si Si O O Si O O Si O Si Si Si O O O O Si Si O O O O Si O O O O O Si O Si O O O O O Si O Si O Si O O O O O O O O O Si O Si Si Si Si O Si O O O O O Si Si O O O O O O Si O O O O O O Hf O O O O O Hf O O Hf O Hf O O Hf O O O Hf Hf O Hf Hf O O Hf O O O O Hf Hf O Hf Hf Hf O O O O Hf O O O O O O O Hf O Hf Hf O O Hf O O O O Hf Hf Hf O Hf O O O O O Ca O Ca In O Ca In O Ca Ca O O Ca O", "tags": "10011110111001011101001010100101101010011100011111101000111000010011101011221221211222222111112112122221121222212121111222111111212221212121112211111111111111111", "positions_angstrom": [[7.962, 2.757, 16.587], [10.06, 7.42, 6.44], [2.42, 7.739, 7.579], [3.678, 8.199, 9.932], [8.734, 5.787, 16.587], [0.694, 3.392, 9.664], [6.199, 5.651, 10.067], [6.4, 3.985, 6.987], [5.888, 0.123, 10.957], [2.415, 2.891, 15.987], [8.515, 2.395, 11.342], [7.18, 6.887, 6.134], [9.618, 8.591, 7.492], [1.098, 3.912, 16.053], [2.889, 2.609, 8.503], [0.866, 9.463, 10.187], [1.045, 2.611, 11.068], [7.634, 4.973, 9.676], [6.654, 5.325, 6.044], [9.75, 5.25, 12.661], [2.307, 5.9, 5.783], [6.117, 7.909, 5.404], [5.055, 5.139, 11.093], [0.992, 3.598, 6.977], [4.154, 4.106, 10.172], [8.722, 7.001, 5.574], [10.059, 7.748, 11.711], [6.251, 1.048, 8.551], [8.091, 9.01, 7.857], [7.991, 3.748, 10.666], [3.432, 8.661, 8.429], [1.933, 1.248, 10.68], [0.436, 9.982, 12.87], [0.709, 1.144, 8.424], [7.826, 2.29, 12.768], [4.889, 4.062, 7.556], [9.084, 6.444, 11.783], [2.571, 5.163, 8.257], [4.986, 8.916, 6.028], [3.16, 3.199, 14.624], [1.597, 0.201, 9.432], [6.732, 8.555, 15.919], [0.806, 8.001, 5.536], [0.138, 6.085, 7.201], [6.625, 2.439, 6.406], [6.773, 9.87, 13.406], [8.214, 1.187, 10.325], [7.65, 6.709, 12.567], [10.1, 2.204, 11.693], [8.744, 6.067, 10.179], [3.647, 7.833, 11.491], [2.778, 10.134, 8.422], [0.702, 8.895, 11.732], [1.266, 2.675, 8.312], [3.678, 4.028, 8.623], [6.469, 0.862, 6.926], [4.0, 6.274, 11.599], [5.465, 10.174, 12.462], [5.581, 4.337, 12.358], [7.447, 4.266, 8.186], [7.717, 10.283, 6.87], [4.834, 8.659, 7.635], [3.55, 8.438, 5.342], [6.98, 0.313, 9.804], [1.484, 5.181, 7.032], [7.299, 7.582, 7.62], [1.857, 3.435, 12.152], [7.692, 9.425, 9.357], [8.28, 4.321, 15.945], [5.354, 0.035, 6.001], [2.188, 8.194, 12.12], [2.321, 7.546, 5.964], [10.298, 9.001, 17.694], [10.235, 4.29, 19.639], [3.625, 4.322, 23.607], [6.07, 7.816, 23.655], [7.719, 1.268, 19.965], [6.39, 6.064, 21.843], [7.507, 0.817, 22.122], [2.293, 5.956, 18.232], [3.669, 6.061, 21.646], [2.163, 7.619, 16.247], [2.549, 7.926, 19.855], [8.924, 9.564, 21.646], [7.508, 4.316, 22.129], [8.878, 7.817, 23.603], [3.624, 0.817, 23.598], [2.259, 7.814, 22.124], [6.066, 0.812, 23.648], [1.127, 4.344, 18.092], [4.843, 1.274, 19.229], [10.215, 0.424, 19.39], [9.19, 9.187, 19.52], [4.839, 4.104, 19.544], [8.872, 0.819, 23.599], [6.614, 2.863, 17.475], [1.4, 7.813, 18.11], [10.172, 6.064, 23.232], [3.102, 3.24, 17.452], [2.259, 4.316, 22.129], [4.924, 9.562, 23.226], [6.389, 2.567, 21.84], [1.144, 9.565, 21.844], [4.12, 7.82, 16.074], [4.102, 9.562, 15.212], [6.069, 4.312, 23.658], [7.78, 9.415, 18.141], [8.918, 2.57, 21.646], [4.921, 6.063, 23.234], [2.256, 0.816, 22.127], [3.668, 2.572, 21.648], [8.97, 5.889, 19.532], [7.51, 7.814, 22.128], [3.196, 2.516, 19.427], [1.14, 6.064, 21.837], [10.3, 7.453, 19.596], [5.053, 7.815, 19.908], [7.732, 7.67, 20.02], [9.562, 2.325, 19.634], [8.876, 4.322, 23.604], [3.672, 9.562, 21.642], [1.139, 2.565, 21.837], [2.533, 0.731, 20.106], [4.91, 9.296, 17.795], [9.994, 0.02, 15.748], [9.187, 2.411, 17.619], [0.643, 0.483, 17.429], [4.881, 6.588, 17.692], [10.171, 9.564, 23.233], [3.939, 5.991, 19.46], [0.82, 7.812, 23.654], [0.815, 0.816, 23.656], [4.921, 2.565, 23.233], [2.372, 4.298, 20.012], [0.819, 4.312, 23.654], [1.902, 1.324, 16.028], [3.628, 7.815, 23.597], [3.755, 9.645, 19.465], [10.17, 2.565, 23.231], [6.334, 7.908, 18.367], [1.079, 2.32, 18.611], [6.295, 2.694, 19.391], [6.395, 9.563, 21.835], [8.918, 6.067, 21.646], [4.904, 6.766, 14.634], [2.191, 9.748, 18.034], [7.742, 6.282, 17.822], [5.8, 0.213, 16.028], [10.089, 5.69, 17.528], [8.97, 0.636, 13.77], [6.504, 7.784, 13.908], [7.684, 1.684, 15.45], [2.41, 10.406, 14.146], [8.767, 8.906, 16.221], [7.679, 4.203, 19.991], [7.556, 4.424, 13.459], [3.976, 2.793, 12.593], [4.353, 0.671, 13.01], [4.819, 8.644, 12.283], [1.173, 4.741, 13.802], [8.903, 6.899, 15.452]]}, "structure_after_r2SCAN": {"cell_angstrom": [10.5, 10.5, 29.0], "elements": "Si Si O O Si O O Si O Si Si Si O O O O Si Si O O O O Si O O O O O Si O Si O O O O O Si O Si O Si O O O O O O O O O Si O Si Si Si Si O Si O O O O O Si Si O O O O O O Si O O O O O O Hf O O O O O Hf O O Hf O Hf O O Hf O O O Hf Hf O Hf Hf O O Hf O O O O Hf Hf O Hf Hf Hf O O O O Hf O O O O O O O Hf O Hf Hf O O Hf O O O O Hf Hf Hf O Hf O O O O O Ca O Ca In O Ca In O Ca Ca O O Ca O", "tags": "10011110111001011101001010100101101010011100011111101000111000010011101011221221211222222111112112122221121222212121111222111111212221212121112211111111111111111", "positions_angstrom": [[7.382, 1.959, 16.444], [10.06, 7.42, 6.44], [2.42, 7.739, 7.579], [3.619, 8.109, 9.899], [8.184, 4.913, 16.497], [0.747, 3.42, 9.668], [6.132, 5.534, 10.111], [6.4, 3.985, 6.987], [5.635, -0.138, 10.759], [1.978, 2.041, 15.876], [8.482, 2.333, 11.466], [7.18, 6.887, 6.134], [9.618, 8.591, 7.492], [0.746, 3.149, 15.852], [2.889, 2.609, 8.503], [0.821, 9.466, 10.141], [1.045, 2.624, 11.074], [7.57, 4.865, 9.712], [6.654, 5.325, 6.044], [9.682, 5.25, 12.624], [2.307, 5.9, 5.783], [6.117, 7.909, 5.404], [4.981, 4.999, 11.117], [0.992, 3.598, 6.977], [4.121, 3.979, 10.175], [8.722, 7.001, 5.574], [9.858, 7.752, 11.604], [6.251, 1.048, 8.551], [8.091, 9.01, 7.857], [7.879, 3.629, 10.718], [3.432, 8.661, 8.429], [1.946, 1.251, 10.688], [0.325, 9.906, 12.797], [0.709, 1.144, 8.424], [7.976, 2.278, 12.975], [4.889, 4.062, 7.556], [8.965, 6.397, 11.73], [2.571, 5.163, 8.257], [4.986, 8.916, 6.028], [2.915, 2.106, 14.607], [1.595, 0.206, 9.433], [6.26, 8.006, 15.624], [0.806, 8.001, 5.536], [0.138, 6.085, 7.201], [6.625, 2.439, 6.406], [6.726, 9.491, 13.102], [7.987, 1.052, 10.622], [7.508, 6.581, 12.483], [10.085, 2.156, 11.569], [8.688, 5.958, 10.144], [3.455, 7.657, 11.416], [2.778, 10.134, 8.422], [0.56, 8.834, 11.647], [1.266, 2.675, 8.312], [3.678, 4.028, 8.623], [6.469, 0.862, 6.926], [3.882, 6.125, 11.533], [5.394, 9.947, 12.312], [5.475, 4.209, 12.404], [7.447, 4.266, 8.186], [7.717, 10.283, 6.87], [4.834, 8.659, 7.635], [3.55, 8.438, 5.342], [6.879, 0.233, 9.814], [1.484, 5.181, 7.032], [7.299, 7.582, 7.62], [1.799, 3.424, 12.231], [7.712, 9.423, 9.351], [7.674, 3.502, 15.822], [5.354, 0.035, 6.001], [1.998, 8.031, 12.011], [2.321, 7.546, 5.964], [9.81, 8.01, 17.484], [9.755, 3.369, 19.534], [3.114, 3.35, 23.449], [5.56, 6.845, 23.496], [7.191, 0.322, 19.798], [5.879, 5.093, 21.684], [6.996, -0.155, 21.964], [1.771, 4.997, 18.076], [3.158, 5.09, 21.488], [1.703, 6.634, 16.01], [2.05, 6.956, 19.673], [8.413, 8.592, 21.487], [6.997, 3.344, 21.97], [8.367, 6.845, 23.445], [3.113, -0.154, 23.439], [1.748, 6.842, 21.966], [5.555, -0.16, 23.489], [0.604, 3.404, 17.949], [4.33, 0.345, 19.053], [9.667, -0.515, 19.15], [8.706, 8.223, 19.348], [4.34, 3.172, 19.426], [8.361, -0.153, 23.441], [5.984, 1.914, 17.287], [0.911, 6.835, 17.888], [9.661, 5.092, 23.073], [2.605, 2.366, 17.367], [1.748, 3.344, 21.97], [4.413, 8.591, 23.068], [5.878, 1.595, 21.682], [0.633, 8.593, 21.686], [3.629, 7.194, 15.905], [3.605, 9.002, 15.184], [5.558, 3.34, 23.5], [7.284, 8.421, 17.996], [8.407, 1.598, 21.488], [4.41, 5.091, 23.076], [1.745, -0.155, 21.969], [3.158, 1.601, 21.49], [8.482, 4.936, 19.405], [6.999, 6.842, 21.97], [2.681, 1.569, 19.291], [0.629, 5.092, 21.679], [9.814, 6.5, 19.429], [4.561, 6.841, 19.824], [7.247, 6.721, 19.894], [9.04, 1.405, 19.469], [8.365, 3.35, 23.446], [3.161, 8.59, 21.484], [0.628, 1.593, 21.679], [2.008, -0.24, 19.931], [4.465, 8.394, 17.705], [9.494, -0.774, 15.69], [8.568, 1.75, 17.551], [0.222, -0.482, 17.27], [4.331, 5.741, 17.526], [9.66, 8.592, 23.075], [3.418, 5.044, 19.288], [0.31, 6.841, 23.496], [0.304, -0.155, 23.498], [4.41, 1.593, 23.075], [1.862, 3.346, 19.86], [0.308, 3.341, 23.496], [1.378, 0.516, 15.941], [3.117, 6.844, 23.438], [3.236, 8.681, 19.327], [9.659, 1.594, 23.073], [5.812, 6.954, 18.297], [0.546, 1.379, 18.443], [5.783, 1.763, 19.233], [5.884, 8.592, 21.676], [8.407, 5.095, 21.488], [4.445, 6.309, 14.396], [1.754, 8.736, 17.829], [7.2, 5.35, 17.733], [5.322, -0.413, 16.156], [9.566, 4.758, 17.376], [8.679, 0.179, 13.725], [6.011, 7.44, 13.633], [7.217, 0.822, 15.367], [2.354, 10.27, 13.917], [8.25, 8.115, 16.029], [7.183, 3.242, 19.839], [7.508, 4.404, 13.471], [3.888, 2.6, 12.668], [4.39, 0.47, 12.982], [4.599, 8.458, 12.264], [0.896, 4.658, 13.901], [8.31, 6.009, 15.347]]}, "run_times": ["melt and quench of 2 cells with the learned potential PET-MAD, 64 runs (161 atoms): 2,178 to 7,550 s each on 4 vCPUs (AMD EPYC, Intel Xeon).", "r²SCAN relaxation, 127 runs (161 atoms): 115 to 838 s each on 16 vCPUs (AMD EPYC, Intel Xeon).", "HSE06 single point, 4 runs (161 atoms): 594 to 730 s each on 16 vCPUs (AMD EPYC)."]}